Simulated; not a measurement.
{"fragment": "C2", "formula": "C2", "face": "Ir(100)", "about": "Part of a network of reactions for the thermal atomic layer deposition of Ir on itself. The slab was cut from the crystal at rev-vdW-DF2's lattice (a = 3.859 Å), and is 7.7 Å thick, with its lowest 60% of atoms held. In rev-vdW-DF2 its surface energy is 22% above that of the lowest face that was tried, (111). In rev-vdW-DF2's tests of this slab with Cl, CO and an adatom, a finer k-mesh than the energies' moved an energy of adsorption by up to 0.009 eV (0.5%), a wider cell (where the site was the same) by 0.02 eV (0.9%), and more held layers by 0.06 eV (3.3%), where the percentages are of those energies' mean size. This face is as it was cut. A real clean Ir(100) takes on a denser, nearly hexagonal top layer, which many adsorbates undo, and which wasn't calculated.", "method": "Plane-wave PAW DFT. rev-vdW-DF2 made the structures and vibrations, from starts that learned potentials proposed, and r²SCAN+rVV10, optB88-vdW and RPBE are single points on those structures. optB88-vdW is close kin to rev-vdW-DF2, so their agreement shows little, and RPBE has no dispersion, so it binds large fragments too weakly. A star marks what is adsorbed. Each fragment is alone in its cell on a clean face, where a film that grows is crowded and rough. Energies are electronic, with no zero-point energy unless they say so. The slab is Ir80, with its lowest 48 atoms held, in a cell of 1.19 nm² by 22.5 Å, with a dipole correction. Its k-mesh is 2×2 shifted for structures and 3×3 shifted for energies, which are extrapolated from a Gaussian smearing of 0.2 eV. Each energy had a search for lower electronic states. rev-vdW-DF2's also tested for a magnet, and the other methods have spin only where it found one. Free molecules and solids were relaxed in rev-vdW-DF2 too, in cells and meshes of their own, and each method has one cutoff for them and the slab. Atoms count as bonded within 1.22 times the sum of their covalent radii plus 0.1 Å, and hollows of different stacking aren't told apart. Wavenumbers are with the slab held still, so by the reduced mass the stretch of a bond to one of its atoms is too low, by up to about half where that atom is much the lighter.", "search": "The learned potential PET-MAD relaxed 40 starts, which were made by docking it at random sites. It then tried 16 changes to the lowest. Another learned potential relaxed 48 more starts. DFT relaxed 2 of the proposed structures.", "known_errors": ["Against 9 binding energies of H, O and small molecules on Ru, Rh and Ir, derived from measurements, the mean absolute error was 0.33 eV (29% of the mean size) in rev-vdW-DF2, 0.49 (43%) in r²SCAN+rVV10, 0.33 (29%) in optB88-vdW and 0.29 (25%) in RPBE. In rev-vdW-DF2, all of them were too strong. RPBE's error is mostly that of NH₃ and two alkanes, which it binds too weakly or not at all. In rev-vdW-DF2, 7 differences between them of over 0.2 eV (0.61 on average) were 25% off, and 100% had the right sign. So rev-vdW-DF2 missed our pass mark (0.2 eV and 25%, with differences under 50% off and 85% right in sign). Trends between faces are barely tested. No measured case had a halogen, a precursor or a large ligand, or was on Mo or a compound.", "No measured case had B, Si, P, a bare cluster or a C–C scission, and the error in an energy of formation grows with each atom.", "A random 75 early fragments were searched again, about three times as hard and from another seed. In rev-vdW-DF2 that found a state over 0.1 eV lower (3% of a mean formation energy) in 6 of them, by at most 0.8 eV. The larger ones among them had had about 50 to 65 starts on PET-MAD, where later ones have 112."], "formation_energy_eV": {"reaction": "2 CH4(g) → C2* + 4 H2(g)", "rev-vdW-DF2": 3.02, "r²SCAN+rVV10": 3.26, "optB88-vdW": 3.07, "RPBE": 3.65, "range": "0.63 eV, 19% of their mean size (0.24 eV without RPBE)", "signs": "agree"}, "formation_energy_per_atom_eV": {"rev-vdW-DF2": 1.51, "r²SCAN+rVV10": 1.63, "optB88-vdW": 1.53, "RPBE": 1.83}, "in_rev-vdW-DF2": {"bonded": "C to 2 Ir (×2)", "bonds_to_the_slab_Å": {"C1–Ir(s)": [1.97, 1.97], "C2–Ir(s)": [1.97, 1.97]}, "own_bonds_Å": {"C1–C2": 1.39}, "bader_charge_e": -0.59, "bader_charges_e": {"C1": -0.3, "C2": -0.3}, "work_function_eV": {"clean": 5.81, "with_it": 5.85}, "d_band_centre_of_the_bonded_atoms_when_clean_eV": -2.02, "largest_move_of_a_slab_atom_Å": 0.14, "wavenumbers_cm-1": "205 401 496 502 590 1121", "poses_and_their_eV_above_it_on_the_structures_mesh": [["C to 2 Ir (×2)", 0.0], ["C to 3 Ir (×2)", 0.04]], "structure_Å": "C1 0.00 0.00 1.30; C2 0.00 1.39 1.30; Ir(s) 1.41 -0.72 0.12; Ir(s) -1.41 -0.72 0.12; Ir(s) 1.41 2.11 0.12; Ir(s) -1.41 2.11 0.12"}, "run_times": ["a search for a fragment's poses with the learned potential PET-MAD (82 atoms): 154 s on 16 vCPUs (Intel Xeon).", "relaxations with a learned potential, and not DFT (82 atoms): 4 s on one shared H100.", "rev-vdW-DF2 relaxation of a slab, 3 runs (80 to 82 atoms): 58 to 106 s each on 16 vCPUs (AMD EPYC, Intel Xeon).", "rev-vdW-DF2 single point on a slab, with a search for lower electronic states, 4 runs (80 to 82 atoms): 42 to 807 s each on 16 vCPUs (AMD EPYC, Intel Xeon).", "r²SCAN+rVV10 single point on a slab, with a search for lower electronic states, 2 runs (80 to 82 atoms): 184 to 667 s each on 16 vCPUs (AMD EPYC, Intel Xeon).", "optB88-vdW single point on a slab, with a search for lower electronic states, 2 runs (80 to 82 atoms): 99 to 146 s each on 16 vCPUs (Intel Xeon).", "RPBE single point on a slab, with a search for lower electronic states, 2 runs (80 to 82 atoms): 47 to 84 s each on 16 vCPUs (AMD EPYC, Intel Xeon).", "rev-vdW-DF2 force constants of an adsorbate by finite differences in the DFT code (82 atoms): 333 s on 16 vCPUs (AMD EPYC)."]}